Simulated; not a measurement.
{"formula": "Sr4BiI5", "space_group": "C2/m", "property": "point defect", "of": {"defect": "interstitial Bi"}, "method": {"name": "r²SCAN+rVV10 supercell at one k-point, searched from several starting structures in PBEsol, corrected for its size, and set against HSE06's band edges", "program": "VASP 6.6.1, with our DFT code for the band edges and the permittivity, and pydefect 0.10.1 for the correction"}, "notes": ["Charges from +3 to −3 were calculated, in a supercell of 50 atoms whose images lie 12.5 Å apart. There, at one mean-value k-point, away from Γ, VASP relaxed 37 defect structures with PBEsol, and then, with r²SCAN+rVV10, the best at each charge that the defect held. A relaxation stops, often at its first step in the second functional, once it is predicted to gain under 4 meV more in the first or 8 meV in the second, and that gain is counted. One that runs out of steps may have up to 50 meV left. The size correction (after Kumagai and Oba) uses a static permittivity of 6.2 to 8.0 by axis.", "I₂ is taken as no richer than at 1000 K and 1 bar, and all else is at 0 K.", "The remaining notes are on the crystal's structure and ground state.", "Without spin–orbit coupling, the gap in r²SCAN+rVV10 of a compound of Pb, Bi or Po can be far wider than the real one, as it is in PbTe and Bi₂Te₃.", "With spin–orbit coupling a gap in r²SCAN+rVV10 is usually too narrow, so it needn't be nearer the real one than the gap without."], "structure": {"cell": {"a": 20.584, "b": 4.78, "c": 9.294, "beta": 106.03}, "sites": [["Sr", "4i", 0.1651, 0, 0.1063], ["Sr", "4i", 0.4955, 0, 0.7559], ["Bi", "2a", 0, 0, 0], ["I", "2c", 0, 0, 0.5], ["I", "4i", 0.3322, 0, 0.1509], ["I", "4i", 0.3278, 0, 0.6485]], "relaxed_in": "r²SCAN+rVV10", "starting_structure": "a calculated one from the Open Quantum Materials Database"}, "values": {"host_band_gap_eV": 1.99, "stable_charges": [2, 1, -1, -3], "further_charges_may_be_stable": true, "transition_levels": [{"charges": "+2/+1", "above_valence_band_eV": 0.57, "below_conduction_band_eV": 1.42}, {"charges": "+1/-1", "above_valence_band_eV": 0.67, "below_conduction_band_eV": 1.31}, {"charges": "-1/-3", "above_valence_band_eV": 1.77, "below_conduction_band_eV": 0.21}], "formation_energy_with_fermi_level_at_valence_band_top_eV": {"+3": 1.16, "+2": 0.9, "+1": 1.47, "0": null, "-1": 2.81, "-2": 4.67, "-3": 6.35}, "formation_energy_with_fermi_level_in_mid_gap_eV": 1.82, "growth_for_these_energies": {"favours_the_defect": "most", "chemical_potentials_from_elements_at_0_K_eV": {"Bi": -0.24}, "in_equilibrium_with": ["the phases into which the crystal would decompose, in its place", "solid Sr₃BiI₃ from Alexandria", "solid SrBiI from Alexandria"]}, "opposite_growth": {"chemical_potentials_from_elements_at_0_K_eV": {"Bi": -3.12}, "in_equilibrium_with": ["the phases into which the crystal would decompose, in its place", "elemental Sr", "solid SrI₂ from the Materials Project", "solid Sr₃BiI₃ from Alexandria"], "adds_to_formation_energy_eV": 2.88}, "unpaired_electrons": {"+2": 1, "+1": 0, "-1": 0, "-3": 0}}, "ground_state": {"method": "r²SCAN+rVV10", "program": "our DFT code", "energy_above_hull_meV_per_atom": 7, "magnetic_order": "none"}, "notes_on_the_results": {"notes": ["Aligned by the mean electrostatic potential, HSE06's valence-band top lies 0.19 eV below r²SCAN+rVV10's, and its conduction-band bottom 0.18 eV above r²SCAN+rVV10's, whose gap is 1.61 eV with the supercell's settings. These values leave out spin–orbit coupling, which narrows the ground state's gap by 0.28 eV. Unless it is said below, a deep level stays put while those edges move, so its depth changes by that edge's shift.", "The level (+1/−1) takes more than one electron at once, but a charge between may be stable, so a negative U isn't shown. The level (−1/−3) takes more than one electron at once, but there the charge −2 lies 0.09 eV higher, so near that a negative U isn't shown.", "At a charge of −3, it has 4 Sr at 3.20 to 3.25 Å, and one I atom has moved 4.2 Å away from it. At a charge of −1, it has 1 I at 2.93 Å and 4 Sr at 3.41 to 3.52 Å, and one I atom has moved 1.7 Å away from it. At a charge of +1, it has 2 Bi at 2.96 to 2.99 Å, 3 Sr at 3.29 to 3.60 Å and 1 I at 3.52 Å, and one Sr atom has moved 2.3 Å away from it. At a charge of +2, with one unpaired electron and 72% of the atoms' spin on one Bi, it has 2 Bi at 2.97 Å, and one Sr atom has moved 4.6 Å away from it.", "At a charge of +3 it or the atoms near it can rearrange, but the best such structure that was found misses being stable by 0.26 eV where it comes nearest: it has 2 Bi at 2.95 Å and 1 I at 3.18 Å, and one Sr atom has moved 4.8 Å away from it.", "These energies put the crystal 7 meV per atom above its competing phases of other formulas, which is within the functional's error, so it is taken as level with them, which narrows the chemical potentials' range or fixes them. From its element at 0 K, whatever else that would form, it costs 0.24 eV less.", "At a charge of +3, +1 and −1 at least one starting structure didn't settle, or rearranged the whole cell, and is left out. That near the conduction-band bottom, and at so high a charge, (−1/−3) may not lie in the gap at all, given the error of the correction for the cell's size. At charges of −1, −2 and −3, besides the usual starting structures, three of the structures began with this Bi in the void that it takes at a charge of +1, and two in other voids that were used for the positive charges. No such starting structure gave a lower state that holds its charge.", "The size correction reaches 2.0 eV, so the energy at a charge of +3 is less sure. Each charge's spin was chosen at a k-point that splits degenerate levels, and in PBEsol unless another came close there, so a higher one may be the true one. Only its likeliest places were calculated, so a lower one may have been missed. At a charge of −3, +1 and +2 it has pushed one I so far that it may have taken that atom's site, and left that atom as the interstitial. The two may then cost less apart. Only the nearest neighbours are listed, so longer bonds may be left out.", "At some charges this defect may be lower with a carrier that traps itself beside it, since such a trap wasn't sought at every charge. So the values that this is likeliest to change aren't given, and the others are for the structures that were found."], "on_the_method": {"known_error": "This sort of defect wasn't checked systematically, but donors' levels deeper than 0.1 eV were 0.4 eV from measured ones on average, and anion vacancies' 0.6 eV; formation energies were 0.5 eV off for Schottky and Frenkel pairs, nearly all in halides, and a like calculation of neutral oxygen vacancies was 0.8 eV off."}}, "run_times": {"this_property": ["Our DFT code, r²SCAN single point, 2 runs (10 atoms): 7 s (24 k-points) and 32 s (96 k-points) on 4 vCPUs.", "Our DFT code, r²SCAN single point with band energies (10 atoms, 24 k-points, bands at 74 k-points): 14 s on 16 vCPUs (Intel Xeon).", "Our DFT code, r²SCAN single point with band energies, 2 runs (10 atoms): 13 s (48 k-points, bands at 4 k-points) and 30 s (24 k-points, bands at 37 k-points) on 4 vCPUs (Intel Xeon).", "Our DFT code, HSE06 single point with band energies (10 atoms, 30 k-points, bands at 2 k-points): 2.5 min on 16 vCPUs (Intel Xeon).", "Our DFT code, r²SCAN DFPT Γ-point phonons, permittivity and Born charges with their ground state (10 atoms, 36 k-points, further k-points of its own for the field's response): 2.2 min on 16 vCPUs (Intel Xeon).", "pydefect, finite-size charge corrections, 44 runs: 2 to 3 s each on 4 vCPUs, summing to 98 s.", "Its runs, timed or not, include those on the perfect crystal, and any on an element, but not those behind its hull of competing phases."]}}